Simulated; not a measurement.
{"formula": "RhAu2Ga8", "space_group": "C2/m", "property": "plasma frequency and Fermi velocity", "method": {"name": "r²SCAN", "program": "The DFT code and BoltzTraP2 26.3.1", "known_error": "In our tests on 28 metals, its plasma frequencies missed the measured ones by 13% in the median and were mostly too high, most of all in the magnets Fe and FeSn, at 1.7 and 2.6 times the measured."}, "notes": ["BoltzTraP2 interpolated the bands from 2240 irreducible k-points. The sums over the Fermi surface are at 300 K, without spin–orbit coupling. The plasma frequency is Drude's, unscreened. All electrons are taken to have one mean free path λ, which isn't calculated. Correlations that make electrons heavier are left out."], "structure": {"cell": {"a": 18.702, "b": 3.976, "c": 5.392, "beta": 105.47}, "sites": [["Rh", "2a", 0, 0, 0], ["Au", "4i", 0.3235, 0, 0.3232], ["Ga", "4i", 0.1032, 0, 0.4012], ["Ga", "4i", 0.1319, 0, 0.9384], ["Ga", "4i", 0.2812, 0, 0.7597], ["Ga", "4i", 0.4826, 0, 0.2599]], "relaxed_in": "r²SCAN", "starting_structure": "a calculated one from the Alexandria database"}, "values": {"plasma_frequency_eV": 5.7, "rms_fermi_velocity_1e5_m_per_s": 8.41, "resistivity_times_mean_free_path_1e-16_ohm_m2": 13.5, "lowest_plasma_frequency_eV": 5.4, "highest_plasma_frequency_eV": 6.0, "resistivity_times_mean_free_path_along_best_axis_1e-16_ohm_m2": 12.5, "resistivity_times_mean_free_path_along_worst_axis_1e-16_ohm_m2": 15.3}, "ground_state": {"method": "r²SCAN", "program": "dft", "energy_above_hull_meV_per_atom": 99, "magnetic_order": "none"}, "notes_on_the_results": {"notes": ["The plasma frequency is 6.00 eV along b, 5.68 at 34° from the normal to the ab plane and 5.40 at 19° from [10−1], with a root mean square of 5.70. On their own k-mesh, these sums have 0.31 states per eV and atom at the Fermi level.", "The resistivity times λ is 12.5 × 10⁻¹⁶ Ω m² along b, 13.1 at 14° from the normal to the bc plane and 15.3 at 14° from c, with a harmonic mean of 13.5."]}, "run_times": {"this_property": ["r²SCAN single point with band energies, 8 runs (11 atoms, 240 k-points): from 13 s (bands at 112 k-points) to 68 s (bands at 1,120 k-points) on 16 vCPUs, summing to 4.7 min.", "BoltzTraP2, band interpolation and Boltzmann transport, 4 runs (11 atoms, 8 bands): from 9 s (112 irreducible k-points) to 29 s (2,240 irreducible k-points) on 4 vCPUs (AMD EPYC), summing to 59 s.", "Together these used 79 vCPU-minutes."]}}